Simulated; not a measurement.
{"formula": "La7Co2Sn3", "space_group": "Cmmm", "property": "Bader charges", "method": {"name": "r²SCAN, with Bader's analysis of the density", "program": "our DFT code", "known_error": "In our tests on over 100 crystals, our DFT code's and VASP's mean charges of an element differed by 0.01 e in the median, and by about 0.3 e at most, in perchlorates, where our DFT code's match a calculation with all the electrons."}, "notes": ["Sites are numbered by element in the order of the structure's list, and are given only where an element's atoms differ by 0.05 e or more.", "A Bader charge is not an oxidation state: in a salt it's usually smaller, and in an alloy it also counts how the atoms share the space.", "Our own script averages the atoms' charges, and gives any maximum of the density on a bond between two like atoms of a non-metal or metalloid to those atoms.", "Electrons between the atoms, as in an electride, count as an atom's unless the density has a maximum there.", "The values leave out spin–orbit coupling.", "The remaining notes are on the crystal's structure and ground state.", "r²SCAN puts the magnetic metals Cr, Fe and Co too low in energy beside many of their compounds, so one that has been made can seem unstable, most of all where that element is among its competing phases."], "structure": {"cell": {"a": 5.231, "b": 27.361, "c": 4.962}, "sites": [["La", "2a", 0, 0, 0], ["La", "4i", 0, 0.2097, 0], ["La", "4i", 0, 0.3959, 0], ["La", "4j", 0, 0.0984, 0.5], ["Co", "4i", 0, 0.102, 0], ["Sn", "2c", 0.5, 0, 0.5], ["Sn", "4j", 0, 0.3104, 0.5]], "relaxed_in": "r²SCAN", "starting_structure": "a calculated one from the Alexandria database"}, "values": {"mean_charges_e": {"La": 1.12, "Co": -1.26, "Sn": -1.77}, "charges_of_unlike_sites_e": {"La1": 1.2, "La2": 1.24, "La3": 1.08, "La4": 0.99, "Sn1": -1.92, "Sn2": -1.69}, "mean_basin_volumes_Å3": {"La": 25.5, "Co": 19.3, "Sn": 46.0}}, "ground_state": {"method": "r²SCAN", "program": "our DFT code", "energy_above_hull_meV_per_atom": 84, "magnetic_order": "none"}, "run_times": {"this_property": ["Our DFT code, r²SCAN single point with Bader charges (12 atoms, 240 k-points): 12 s on 16 vCPUs (AMD EPYC)."]}}